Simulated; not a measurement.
{"formula": "HfRh2Ir", "space_group": "P4/mmm", "property": "Mössbauer parameters", "of": {"nucleus": "193Ir"}, "method": {"name": "r²SCAN", "program": "dft", "known_error": "These runs use's own PAW data, which differ from the ground state's."}, "notes": ["Spin–orbit coupling is left out, which can move the gradients at and beside Hf and Ir. In our tests it moved some heavy elements' by next to nothing, and Bi's in Bi₂Se₃ by over half."], "structure": {"cell": {"a": 3.924, "c": 3.927}, "sites": [["Hf", "1a", 0, 0, 0], ["Rh", "2e", 0, 0.5, 0.5], ["Ir", "1c", 0.5, 0.5, 0]], "relaxed_in": "r²SCAN", "starting_structure": "a calculated one from the Alexandria database"}, "values": {"sites": {"Ir": {"isomer_shift_mm_per_s": 0.94, "quadrupole_splitting_mm_per_s": -1.19, "Vzz_1e21_V_per_m2": -7.7, "asymmetry": 0, "Vzz_axis": "along c"}}}, "ground_state": {"method": "r²SCAN", "program": "dft", "energy_above_hull_meV_per_atom": 1, "magnetic_order": "none"}, "notes_on_the_results": {"notes": ["The parameters are for atoms at rest. Velocities are for the γ ray of 73 keV. The splitting has the sign of eQVzz, for the ground level's tabulated quadrupole moment Q of +751 mb (Stone, IAEA, INDC(NDS)-0833, 2021).", "By Löwdin's projections in the DFT code, Ir's d orbitals hold 7.94 electrons, and dxy + dx²−y² − (dxz + dyz)/2 − dz² is +0.07, with z along the axis of Vzz. These counts move charge from anions to cations, so they compare only between sites with like neighbours, and to about 0.03 electron. A positive imbalance makes Vzz more positive, but uneven p orbitals, which aren't counted, often outweigh it.", "The isomer shift is against Ir metal, from the density at the nucleus by a straight line that is fitted to the measured shifts of 7 sites. So few sites make the known error itself unsure, and five of them are complex ions, which we calculated in salts of our own choice."]}, "run_times": {"this_property": ["r²SCAN single point with electric field gradients (4 atoms, 16,000 k-points): 3.7 min on 4 vCPUs (Intel Xeon).", "r²SCAN single point with electric field gradients on a coarser k-mesh as a check (4 atoms, 6,300 k-points): 1.9 min on 4 vCPUs (Intel Xeon).", "r²SCAN single point (4 atoms, 3,528 k-points): 24 s on 4 vCPUs (AMD EPYC).", "Together these used 24 vCPU-minutes."]}}